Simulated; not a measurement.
{"formula": "La2CoTiO6", "space_group": "P2_1/c", "property": "band gap and magnetic moments under pressure", "method": {"name": "r²SCAN+U (U = 2.3 eV on Co and 1.4 eV on Ti), from cells of slightly less and more volume with the shape and atoms relaxed, at 0 K", "program": "dft", "known_error": "In our tests of r²SCAN on nine mostly stiff crystals without moments, the gap's dE/d ln V was on average 1.0 eV from the measured one and its dE/dP 7 meV per GPa, though a soft crystal's error per GPa can be many times that, and those tests say nothing of a magnet's slopes."}, "notes": ["The remaining notes are on the crystal's structure and ground state.", "In our tests on oxides, the gap in r²SCAN with a U missed measured ones by 0.5 eV on average, and was about as often too wide as too narrow.", "r²SCAN+U can choose the wrong magnetic order, or give one to a crystal that really has none."], "caution": "The crystal's structure or ground state is in some doubt; see the notes after the results.", "values": {"gap_slope_with_pressure_meV_per_GPa": -14.2, "gap_slope_with_log_volume_eV": 2.32, "least_direct_gap_slope_with_log_volume_eV": 2.33, "log_moment_slope_with_log_volume": 0.02, "hydrostatic_bulk_modulus_GPa": 164}, "structure": {"cell": {"a": 5.561, "b": 5.64, "c": 9.644, "beta": 125.1}, "sites": [["La", "4e", 0.2578, 0.0412, 0.7494], ["Co", "2a", 0, 0, 0], ["Ti", "2d", 0.5, 0, 0.5], ["O", "4e", 0.1771, 0.0213, 0.2587], ["O", "4e", 0.2614, 0.7025, 0.0418], ["O", "4e", 0.3445, 0.2192, 0.0452]], "relaxed_in": "r²SCAN+U (U = 2.3 eV on Co and 1.4 eV on Ti)", "starting_structure": "a calculated one from the Open Quantum Materials Database"}, "ground_state": {"method": "r²SCAN+U", "program": "dft", "energy_above_hull_meV_per_atom": 0, "band_gap_eV": 2.97, "magnetic_order": "antiferromagnetic"}, "notes_on_the_results": {"notes": ["With 2% less and more volume (steps of 0.02 in ln V), and the shape and atoms relaxed, in the same magnetic order, the pressure changes by +3.42 and −3.13 GPa, which is a bulk modulus of 164 GPa. Each 1% of volume changes a by 0.25%, b by 0.44% and c by 0.29%, and the angles too.", "The r²SCAN+U gap changes by −49 meV when squeezed and by +44 meV when stretched, so dE/d ln V is 2.32 eV and dE/dP is −14.2 meV per GPa.", "The least direct gap changes by −48 meV when squeezed and by +45 meV when stretched, so its dE/d ln V is 2.33 eV and its dE/dP is −14.2 meV per GPa.", "The integral of the spin density's size, which is 0.30 μB per atom, changes by −0.04% when squeezed and by +0.04% when stretched, so d ln m/d ln V is 0.02.", "The remaining notes are on the crystal's structure and ground state.", "Learned potentials relaxed some other structures of this formula and put them higher, and DFT didn't calculate them, so one may still be lower."]}, "run_times": {"this_property": ["r²SCAN+U relaxation in a fixed cell, 7 runs (40 atoms, 80 k-points, spin-polarised): from 75 s (2 steps) to 3.2 min (4 steps) on 16 vCPUs (AMD EPYC), summing to 16 min.", "r²SCAN+U single point with band energies, 3 runs (40 atoms, 80 k-points, spin-polarised): from 77 s to 90 s (both of those: bands at 36 k-points) on 16 vCPUs (AMD EPYC), summing to 4.1 min.", "Together these used 5.4 vCPU-hours."]}}